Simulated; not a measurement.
{"formula": "MgPd3Au3", "space_group": "P6_3/m", "property": "plasma frequency and Fermi velocity", "method": {"name": "r²SCAN", "program": "The DFT code and BoltzTraP2 26.3.1", "known_error": "In our tests on 28 metals, its plasma frequencies missed the measured ones by 13% in the median and were mostly too high, most of all in the magnets Fe and FeSn, at 1.7 and 2.6 times the measured."}, "notes": ["BoltzTraP2 interpolated the bands from 780 irreducible k-points. The sums over the Fermi surface are at 300 K, without spin–orbit coupling. The plasma frequency is Drude's, unscreened. All electrons are taken to have one mean free path λ, which isn't calculated. Correlations that make electrons heavier are left out."], "values": {"plasma_frequency_eV": 4.65, "rms_fermi_velocity_1e5_m_per_s": 6.19, "resistivity_times_mean_free_path_1e-16_ohm_m2": 16.5, "lowest_plasma_frequency_eV": 3.88, "highest_plasma_frequency_eV": 5.9, "resistivity_times_mean_free_path_along_best_axis_1e-16_ohm_m2": 11.9, "resistivity_times_mean_free_path_along_worst_axis_1e-16_ohm_m2": 20.5}, "structure": {"cell": {"a": 7.472, "c": 4.71}, "sites": [["Mg", "2c", "1/3", "2/3", 0.25], ["Pd", "6h", 0.4732, 0.0931, 0.25], ["Au", "6h", 0.0473, 0.8009, 0.25]], "relaxed_in": "r²SCAN", "starting_structure": "a calculated one from the Alexandria database"}, "ground_state": {"method": "r²SCAN", "program": "dft", "energy_above_hull_meV_per_atom": 41, "magnetic_order": "none"}, "notes_on_the_results": {"notes": ["The plasma frequency is 3.88 eV in the ab plane and 5.90 along c, with a root mean square of 4.65. On their own k-mesh, these sums have 0.35 states per eV and atom at the Fermi level.", "The resistivity times λ is 20.5 × 10⁻¹⁶ Ω m² in the ab plane and 11.9 along c, with a harmonic mean of 16.5."]}, "run_times": {"this_property": ["r²SCAN single point with band energies, 7 runs (14 atoms, 243 k-points): from 21 s (bands at 112 k-points) to 62 s (bands at 780 k-points) on 16 vCPUs (Intel Xeon), summing to 4.8 min.", "BoltzTraP2, band interpolation and Boltzmann transport, 4 runs (14 atoms, 6 bands): from 6 s (54 irreducible k-points) to 15 s (780 irreducible k-points) on 4 vCPUs (AMD EPYC), summing to 43 s.", "Together these used 80 vCPU-minutes."]}}